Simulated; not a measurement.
{"formula": "Ba2ZnF6", "space_group": "I4/mmm", "property": "point defect", "of": {"defect": "S on F's site", "site": ["F", "4c", 0, 0.5, 0]}, "method": {"name": "r²SCAN supercell at one k-point, searched from several starting structures in PBEsol, relaxed in VASP, given its energies by single points in our DFT code, corrected for its size, and set against HSE06's band edges", "program": "VASP 6.6.1 for the supercells' structures, with our DFT code for their energies, our DFT code for the band edges and the permittivity, and pydefect 0.10.1 for the correction", "known_error": "Twenty-four acceptors' levels were 0.26 eV from measured ones on average, and mostly too deep; formation energies were 0.5 eV off for Schottky and Frenkel pairs, nearly all in halides, and a like calculation of neutral oxygen vacancies was 0.8 eV off. All those tests but the oxygen vacancies' had VASP's energies for the supercells, and not our DFT code's. The cells weren't relaxed again in our DFT code, which would usually change the energies only slightly. A capture's relaxation and emission peak are more sensitive to that."}, "notes": ["The remaining notes are on the crystal's structure and ground state.", "The gap of a halide in r²SCAN is typically 25 to 35% too narrow, by our tests."], "caution": "Some of these results are doubtful; see the notes after them.", "values": {"host_band_gap_eV": 7.33, "stable_charges": [2, 1, 0, -1], "further_charges_may_be_stable": true, "transition_levels": [{"charges": "+2/+1", "above_valence_band_eV": 1.04, "below_conduction_band_eV": 6.29}, {"charges": "+1/0", "above_valence_band_eV": 2.25, "below_conduction_band_eV": 5.08}, {"charges": "0/-1", "above_valence_band_eV": 2.59, "below_conduction_band_eV": 4.74}], "formation_energy_with_fermi_level_at_valence_band_top_eV": {"+2": -0.85, "+1": null, "0": 2.45, "-1": 5.04}, "formation_energy_with_fermi_level_in_mid_gap_eV": 1.37, "growth_for_these_energies": {"favours_the_defect": "most", "chemical_potentials_from_elements_at_0_K_eV": {"S": 0.0, "F": -2.98}, "in_equilibrium_with": ["elemental S", "solid BaF₂ from the Materials Project", "solid Ba₆Zn₇F₂₆ from the Materials Project", "solid ZnS from the Materials Project"]}, "unpaired_electrons": {"+2": 1, "+1": null, "0": 1, "-1": 0}, "capture_of_a_carrier": {"charge_before": 0, "captures": "electron", "zero_phonon_line_eV": 4.74, "relaxation_energy_eV": 1.56, "mean_phonon_energy_meV": 36, "huang_rhys_factor": null, "classical_barrier_to_nonradiative_capture_eV": null, "emission_peak_if_radiative_eV": 3.19, "emission_width_at_300_K_eV": 0.72}}, "structure": {"cell": {"a": 4.122, "c": 15.965}, "sites": [["Ba", "4e", 0, 0, 0.3496], ["Zn", "2a", 0, 0, 0], ["F", "4c", 0, 0.5, 0], ["F", "4d", 0, 0.5, 0.25], ["F", "4e", 0, 0, 0.1212]], "relaxed_in": "r²SCAN", "starting_structure": "a calculated one from the Materials Project"}, "ground_state": {"method": "r²SCAN", "program": "our DFT code", "energy_above_hull_meV_per_atom": 4, "magnetic_order": "none"}, "notes_on_the_results": {"notes": ["Charges from +3 to −1 were calculated, in a supercell of 81 atoms whose images lie 11.8 Å apart. There, at one mean-value k-point, away from Γ, VASP relaxed 16 defect structures with PBEsol, and then, with r²SCAN, the best at each charge that the defect held. A relaxation stops, often at its first step in the second functional, once it is predicted to gain under 4 meV more in the first or 8 meV in the second, and that gain is counted. One that runs out of steps may have up to 50 meV left. The size correction (after Kumagai and Oba) uses a static permittivity of 14.6 to 15.9 by axis. Of three sites it is on the one that is lowest at a charge of −1, by 0.58 and 3.06 eV in PBEsol. Its other charges were started only there, and on another site its levels may differ.", "Aligned by the mean electrostatic potential, HSE06's valence-band top lies 1.30 eV below r²SCAN's, and its conduction-band bottom 0.38 eV above r²SCAN's, whose gap is 5.65 eV with the supercell's settings. Unless it is said below, a deep level stays put while those edges move, so its depth changes by that edge's shift.", "The formation energies and levels are from single points in our DFT code with r²SCAN, at the same k-point, on the structures that VASP relaxed: the perfect cell's and the defect's at charges of +3, +2, +1, 0 and −1. The elements' energies are our DFT code's too, as the chemical potentials are. The structures, the spins, the orbitals that decide which states count and the relaxation that follows a capture are VASP's. So are r²SCAN's own gap and band edges above, and the energy by which the perfect crystal traps a carrier, which therefore compares only roughly with the energies here.", "At a charge of −1, it has 2 Zn at 2.21 Å and 2 Ba at 3.20 Å, where F had 2 Zn at 2.06 Å and 2 Ba at 3.16 Å. At a charge of 0, with one unpaired electron and 65% of the atoms' spin on one S, it has 2 Zn at 2.28 Å, 2 F at 2.74 Å and 4 Ba at 3.26 Å, where F had 2 Zn at 2.06 Å, 2 F at 2.83 Å and 4 Ba at 3.16 Å. At a charge of +1, it has 2 F at 2.00 to 2.04 Å and 2 Zn at 2.42 Å, where F had 2 Zn at 2.06 Å, and 2 F atoms have moved 0.9 Å towards the defect's site. At a charge of +2, with one unpaired electron and 66% of the atoms' spin on one S, it has 2 F at 1.89 Å, where F had 2 Zn at 2.06 Å (of which 2 Zn are now 2.65 Å away), and 6 F atoms have moved 0.8 to 1.0 Å off their sites. At a charge of +3, it has 2 F at 1.92 Å, where F had 2 Zn at 2.06 Å (of which 2 Zn are now 2.44 Å away), and 2 F atoms have moved 1.0 Å towards the defect's site.", "These energies put the crystal 4 meV per atom above its competing phases of other formulas, which is within the functional's error, so it is taken as level with them, which narrows the chemical potentials' range or fixes them.", "At a charge of 0 the defect can capture an electron from the conduction-band bottom, which frees 4.74 eV. The atoms then move, by 4.9 amu^½ Å in mass-weighted distance, and give 1.56 eV to phonons, so the emission peaks at 3.19 eV. Of that relaxation, 0.60 eV is the correction for the cell's size, mostly for the ions' polarisation beyond it. The motion and its forces are only those within the cell. By the forces that set off that motion, the phonons' mean energy is 36 meV. That makes the band 0.56 eV wide at half its height in the cold, and 0.72 eV at 300 K. The classical barrier to capture and the Huang–Rhys factor are too sensitive to the small forces that were left on the initial structure to be given. Any error in HSE06's gap passes into these energies. Stiff modes rule the phonons' mean energy, so a Huang–Rhys factor made from it would be a lower bound. The electron is taken from its band's edge, though by this method it first traps itself in this crystal, by 1.12 eV, which would lower the zero-phonon line by as much. In our tests in GaN, this method's emission peaks were 0.15 to 0.9 eV too low.", "At a charge of +3, but for the move of the valence-band top to HSE06's, holes are bound hardly more deeply than in the perfect crystal, if at all, and may lie on the host. So that charge isn't counted. Whether a charge more positive than +2 is stable isn't known, since that turns on an energy that this method can't give.", "F₂ is taken as no richer than at 1000 K and 1 bar, and all else is at 0 K. With the Fermi level near enough to the valence-band top, or less than 2.29 eV below the conduction-band bottom, its energy may be below zero, and if so it would form until it had pushed the Fermi level back.", "The level (+2/+1) lies inside r²SCAN's own valence band, and would leave the gap if it moved with that edge to HSE06's. By this method, the last hole at a charge of +2 is bound hardly more deeply, if at all, than one that traps itself in the perfect crystal, which gains 1.17 eV with its self-interaction avoided. So it may belong or pass to the host, and that charge may not be stable. Only the nearest neighbours are listed, so longer bonds may be left out. HSE06 often makes so wide a gap too narrow, by a few tenths of an eV or, in the widest, by over 2 eV, so levels may lie further from one edge or both than is given, and one just inside the true gap may be missed. The edges' error also passes into the formation energies of charged states, and of those with a shallow or localised carrier.", "Another form of this crystal is 5 meV per atom lower, so this one may be unstable to a distortion that this supercell can't hold.", "At one or more charges, the potentials at the distant atoms, on which the correction for the supercell's size is aligned, disagree among themselves. So that correction is unusually uncertain there, and the values that it's likeliest to spoil aren't given.", "With two or more holes, this defect may have a lower structure than the search found, since the atoms around it can then bond or move in more ways than were tried. So the values that this is likeliest to change aren't given, and the others are for the structures that were found."]}, "run_times": {"this_property": ["Our DFT code, r²SCAN single point, 7 runs: from 5 s (9 atoms, 64 k-points) to 2.1 min (81 atoms, 1 k-point, spin-polarised) on 4 vCPUs, summing to 8.6 min.", "Our DFT code, HSE06 single point with band energies (9 atoms, 75 k-points, bands at 1 k-point): 26 s on 16 vCPUs (AMD EPYC).", "Our DFT code, r²SCAN single point with band energies (9 atoms, 147 k-points, bands at 4 k-points): 6 s on 4 vCPUs (AMD EPYC).", "Our DFT code, r²SCAN DFPT Γ-point phonons, permittivity and Born charges with their ground state (9 atoms, 64 k-points, further k-points of its own for the field's response): 30 s on 4 vCPUs (AMD EPYC).", "pydefect, finite-size charge corrections, 19 runs: 2 to 4 s each on 4 vCPUs, summing to 56 s.", "Its runs, timed or not, include those on the perfect crystal, and any on an element, but not those behind its hull of competing phases."]}}